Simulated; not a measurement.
{"formula": "RbCdPuTe3", "space_group": "Cmcm", "property": "band gap", "method": {"name": "HSE06, without phonons or spin–orbit coupling", "program": "dft", "known_error": "We have no test on such magnets, and in our tests on four magnetic dioxides of actinides HSE06 missed the measured gap by 0.3 eV on average."}, "notes": ["The least direct gap is taken within one spin.", "Spin–orbit coupling, which is left out, splits a partly filled f shell, and may change this gap markedly.", "Coordinates of k are in the reciprocal axes of the conventional cell.", "The remaining notes are on the crystal's structure and ground state.", "A partly filled 5f shell has several states in r²SCAN, and a calculation can end in one that is up to 0.1 eV per atom above the lowest, with another gap and another ranking of the magnetic orders.", "r²SCAN+rVV10 can choose the wrong magnetic order, or give one to a crystal that really has none."], "caution": "The crystal's structure or ground state is in some doubt; see the notes after the results.", "structure": {"cell": {"a": 4.555, "b": 15.963, "c": 11.9}, "sites": [["Rb", "4c", 0, 0.249, 0.25], ["Cd", "4c", 0, 0.5383, 0.25], ["Pu", "4a", 0, 0, 0], ["Te", "4c", 0, 0.928, 0.25], ["Te", "8f", 0, 0.3681, 0.5517]], "relaxed_in": "r²SCAN+rVV10", "starting_structure": "a calculated one from the Alexandria database"}, "values": {"band_gap_eV": 1.71, "gap_type": "indirect", "valence_top_at": "Γ", "conduction_bottom_at": "zone-boundary point k = (0.5, 0.5, 0)", "least_direct_gap_eV": 2.03, "least_direct_gap_at": "Γ", "band_gap_with_spin_orbit_eV": null}, "ground_state": {"method": "r²SCAN+rVV10", "program": "dft", "energy_above_hull_meV_per_atom": 0, "band_gap_eV": 0.44, "band_gap_with_spin_orbit_eV": 0.41, "magnetic_order": "ferromagnetic", "kind_of_order_is_decided_in_this_method": false}, "notes_on_the_results": {"notes": ["Both edges belong to the majority spin.", "HSE06 with spin–orbit coupling isn't set up here for magnets. The change that the coupling makes in r²SCAN+rVV10 would leave a gap of 1.68 eV, but what it does to this partly filled shell there needn't hold in HSE06.", "The remaining notes are on the crystal's structure and ground state.", "The ground state's moments on plutonium are the spins alone, without the orbital moments that spin–orbit coupling brings. The real moments on plutonium, and their order, may be quite different, or they may vanish.", "The magnetic order is undecided, since the lowest states are too close to rank with confidence.", "The gap depends on the order: in r²SCAN+rVV10 and on the same k-points, another state, with opposed spins and no net moment, has a gap that is 0.08 eV wider."]}, "run_times": {"this_property": ["HSE06 single point with band energies (12 atoms, 24 k-points, bands at 5 k-points, spin-polarised): 14 min on 16 vCPUs (Intel Xeon).", "HSE06 single point with band energies (12 atoms, 24 k-points, bands at 5 k-points, spin-polarised): 6.8 min on 32 vCPUs (Intel Xeon).", "PBEsol+U single point, 2 runs (12 atoms, 10 k-points, spin-polarised): 21 to 95 s each on 4 vCPUs (Intel Xeon).", "PBEsol+U search for the lowest filling of the orbitals (12 atoms, 10 k-points, spin-polarised, light settings): 4.2 min on 4 vCPUs (Intel Xeon).", "Together these used 7.7 vCPU-hours."]}}